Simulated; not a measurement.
{"formula": "Ag2Cu2Cl5", "space_group": "P2_1/m", "property": "band gap", "method": {"name": "HSE06, without phonons or spin–orbit coupling", "program": "dft", "known_error": "In our tests on 44 magnetic insulators of 3d metals, HSE06 missed the measured gap, mostly an edge of absorption, by 0.7 eV on average, and was usually too wide."}, "notes": ["Whether the gap is direct is judged in the zone of the magnetic cell, which is twice as large as the crystal's primitive cell and folds its bands.", "The remaining notes are on the crystal's structure and ground state.", "r²SCAN binds monovalent Cu in halides too weakly against divalent Cu and the metal, by 0.3 to 0.5 eV for each Cu atom in our tests against measurement. So it makes the real CuCl, CuBr and CuI unstable, and halides with less Cu too stable.", "r²SCAN+rVV10 can choose the wrong magnetic order, or give one to a crystal that really has none."], "structure": {"cell": {"a": 6.438, "b": 7.049, "c": 8.8, "beta": 110.36}, "sites": [["Ag", "2e", 0.3175, 0.25, 0.1585], ["Ag", "2e", 0.6542, 0.25, 0.9804], ["Cu", "4f", 0.006, 0.0479, 0.694], ["Cl", "2a", 0, 0, 0], ["Cl", "2e", 0.1381, 0.25, 0.3931], ["Cl", "2e", 0.7352, 0.25, 0.6112], ["Cl", "4f", 0.3676, 0.0067, 0.7802]], "relaxed_in": "r²SCAN+rVV10", "starting_structure": "a calculated one from the Alexandria database"}, "values": {"band_gap_eV": 1.3, "gap_type": "indirect", "least_direct_gap_eV": 1.36, "sizes_of_the_largest_moments_within_atomic_spheres_μB": {"Cu": 0.38}}, "ground_state": {"method": "r²SCAN+rVV10", "program": "dft", "energy_above_hull_meV_per_atom": 40, "band_gap_eV": 0.31, "magnetic_order": "antiferromagnetic"}, "notes_on_the_results": {"notes": ["The remaining notes are on the crystal's structure and ground state.", "The crystal's relaxation began in space group C2/m with 9 atoms in the primitive cell, and didn't keep that symmetry."]}, "run_times": {"this_property": ["HSE06 single point with band energies (36 atoms, 12 k-points, bands at 4 k-points, spin-polarised): 75 s on 32 vCPUs (AMD EPYC)."]}}